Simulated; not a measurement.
{"series": "the O vacancy + H₂ → 2 H on its cations, at the vacancy that O249 leaves in a stack of HfO₂/SiO₂ on Si(001), and in stacks of the same bonding, by the high-κ layer's share of Zr", "what_changes": "the high-κ layer's share of Zr", "about": "These values are gathered from the members' own records, and the series may have further members that aren't given here. A pair of members is compared in the methods that have both. The methods disagree on it if two put it in opposite orders, each by more than any stated margin, and it's otherwise too close to tell if one is within that margin. Signs are counted likewise. A percentage is null where the mean size is within the margin. Agreement between methods doesn't show that they're right.", "quantities": [{"quantity": "the barrier from the start, in eV", "methods_and_checks": ["Plane-wave PAW DFT, with waves that fade out about a cutoff of 510 eV and end at 561, the one k-point (¼, ¼, ¼) and 0.01 eV of Gaussian smearing. A learned potential proposed each route, and r²SCAN and HSE06 each relaxed its ends and its elastic band, unless a member's note says otherwise. The other hybrids are single points on HSE06's path, and the other functionals on r²SCAN's. Each member has its own lowest route, so the partner atoms can differ, as well as what the series changes. A route has a start and an end. Each is this route's own local minimum, with the reactants or the products side by side, and their lowest form can lie well under it. A site alone was relaxed once from the clean stack's structure, with no search for lower forms. Against 10 measured activation energies of H₂'s reaction with dangling bonds and of the H's loss, with zero-point terms, HSE06 was 0.35 eV off on average (16% of their size). That missed our marks, but beat predicting no change between like cases. The others' mean misses were: HISS 0.36 eV (17%), r²SCAN 0.39 eV (18%). At the Si and Ge of a channel, its barriers counted from H₂ in the gas were on average 0.33 eV too low (21%), and its energies to free an H atom 0.48 eV too high (18%). Some of the measured barriers count from H₂ dissolved in the oxide, which could move that first error by 0.1 eV (6%) either way. Those are all in Si, SiGe, SiC or SiO₂, and no other material's, passivant's or step's energy was checked."], "members": [{"member": "0%: a vacancy of O, with Si", "HSE06": 0.24, "HISS": 0.29, "r²SCAN": 0.16, "r²SCAN+rVV10": 0.16, "RPBE": 0.17}, {"member": "48%: a vacancy of O, with Si", "note": "In HSE06 the program warned that an end may lie above its minimum, which would make the barrier from it too low.", "HSE06": 0.21, "HISS": 0.27, "r²SCAN": 0.13, "r²SCAN+rVV10": 0.13, "RPBE": 0.14}], "agreement": {"margin": 0.05, "all methods": {"on_each_member's_sign": {"agree": 2, "disagree": 0}, "on_each_pair's_order": {"agree": 0, "disagree": 0, "too_close_to_tell": 1}}, "HISS against HSE06": {"on_each_member's_sign": {"agree": 2, "disagree": 0}, "on_each_pair's_order": {"agree": 0, "disagree": 0, "too_close_to_tell": 1}, "mean_difference": 0.055, "mean_absolute_difference_as_percent_of_the_mean_size": 24.4, "mean_absolute_difference_in_changes_between_members_as_percent_of_their_mean_size": null}, "r²SCAN against HSE06": {"on_each_member's_sign": {"agree": 2, "disagree": 0}, "on_each_pair's_order": {"agree": 0, "disagree": 0, "too_close_to_tell": 1}, "mean_difference": -0.08, "mean_absolute_difference_as_percent_of_the_mean_size": 35.6, "mean_absolute_difference_in_changes_between_members_as_percent_of_their_mean_size": null}, "r²SCAN+rVV10 against HSE06": {"on_each_member's_sign": {"agree": 2, "disagree": 0}, "on_each_pair's_order": {"agree": 0, "disagree": 0, "too_close_to_tell": 1}, "mean_difference": -0.08, "mean_absolute_difference_as_percent_of_the_mean_size": 35.6, "mean_absolute_difference_in_changes_between_members_as_percent_of_their_mean_size": null}, "RPBE against HSE06": {"on_each_member's_sign": {"agree": 2, "disagree": 0}, "on_each_pair's_order": {"agree": 0, "disagree": 0, "too_close_to_tell": 1}, "mean_difference": -0.07, "mean_absolute_difference_as_percent_of_the_mean_size": 31.1, "mean_absolute_difference_in_changes_between_members_as_percent_of_their_mean_size": null}}}, {"quantity": "the reverse barrier, in eV", "methods_and_checks": ["Plane-wave PAW DFT, with waves that fade out about a cutoff of 510 eV and end at 561, the one k-point (¼, ¼, ¼) and 0.01 eV of Gaussian smearing. A learned potential proposed each route, and r²SCAN and HSE06 each relaxed its ends and its elastic band, unless a member's note says otherwise. The other hybrids are single points on HSE06's path, and the other functionals on r²SCAN's. Each member has its own lowest route, so the partner atoms can differ, as well as what the series changes. A route has a start and an end. Each is this route's own local minimum, with the reactants or the products side by side, and their lowest form can lie well under it. A site alone was relaxed once from the clean stack's structure, with no search for lower forms. Against 10 measured activation energies of H₂'s reaction with dangling bonds and of the H's loss, with zero-point terms, HSE06 was 0.35 eV off on average (16% of their size). That missed our marks, but beat predicting no change between like cases. The others' mean misses were: HISS 0.36 eV (17%), r²SCAN 0.39 eV (18%). At the Si and Ge of a channel, its barriers counted from H₂ in the gas were on average 0.33 eV too low (21%), and its energies to free an H atom 0.48 eV too high (18%). Some of the measured barriers count from H₂ dissolved in the oxide, which could move that first error by 0.1 eV (6%) either way. Those are all in Si, SiGe, SiC or SiO₂, and no other material's, passivant's or step's energy was checked."], "members": [{"member": "0%: a vacancy of O, with Si", "HSE06": 2.01, "HISS": 2.28, "r²SCAN": 1.88, "r²SCAN+rVV10": 1.85, "RPBE": 1.55}, {"member": "48%: a vacancy of O, with Si", "note": "In HSE06 the program warned that an end may lie above its minimum, which would make the barrier from it too low.", "HSE06": 1.98, "HISS": 2.27, "r²SCAN": 1.82, "r²SCAN+rVV10": 1.79, "RPBE": 1.51}], "agreement": {"margin": 0.05, "all methods": {"on_each_member's_sign": {"agree": 2, "disagree": 0}, "on_each_pair's_order": {"agree": 0, "disagree": 0, "too_close_to_tell": 1}}, "HISS against HSE06": {"on_each_member's_sign": {"agree": 2, "disagree": 0}, "on_each_pair's_order": {"agree": 0, "disagree": 0, "too_close_to_tell": 1}, "mean_difference": 0.28, "mean_absolute_difference_as_percent_of_the_mean_size": 14.0, "mean_absolute_difference_in_changes_between_members_as_percent_of_their_mean_size": null}, "r²SCAN against HSE06": {"on_each_member's_sign": {"agree": 2, "disagree": 0}, "on_each_pair's_order": {"agree": 0, "disagree": 0, "too_close_to_tell": 1}, "mean_difference": -0.145, "mean_absolute_difference_as_percent_of_the_mean_size": 7.3, "mean_absolute_difference_in_changes_between_members_as_percent_of_their_mean_size": null}, "r²SCAN+rVV10 against HSE06": {"on_each_member's_sign": {"agree": 2, "disagree": 0}, "on_each_pair's_order": {"agree": 0, "disagree": 0, "too_close_to_tell": 1}, "mean_difference": -0.175, "mean_absolute_difference_as_percent_of_the_mean_size": 8.8, "mean_absolute_difference_in_changes_between_members_as_percent_of_their_mean_size": null}, "RPBE against HSE06": {"on_each_member's_sign": {"agree": 2, "disagree": 0}, "on_each_pair's_order": {"agree": 0, "disagree": 0, "too_close_to_tell": 1}, "mean_difference": -0.465, "mean_absolute_difference_as_percent_of_the_mean_size": 23.3, "mean_absolute_difference_in_changes_between_members_as_percent_of_their_mean_size": null}}}, {"quantity": "the reaction energy, in eV", "methods_and_checks": ["Plane-wave PAW DFT, with waves that fade out about a cutoff of 510 eV and end at 561, the one k-point (¼, ¼, ¼) and 0.01 eV of Gaussian smearing. A learned potential proposed each route, and r²SCAN and HSE06 each relaxed its ends and its elastic band, unless a member's note says otherwise. The other hybrids are single points on HSE06's path, and the other functionals on r²SCAN's. Each member has its own lowest route, so the partner atoms can differ, as well as what the series changes. A route has a start and an end. Each is this route's own local minimum, with the reactants or the products side by side, and their lowest form can lie well under it. A site alone was relaxed once from the clean stack's structure, with no search for lower forms. Against 10 measured activation energies of H₂'s reaction with dangling bonds and of the H's loss, with zero-point terms, HSE06 was 0.35 eV off on average (16% of their size). That missed our marks, but beat predicting no change between like cases. The others' mean misses were: HISS 0.36 eV (17%), r²SCAN 0.39 eV (18%). At the Si and Ge of a channel, its barriers counted from H₂ in the gas were on average 0.33 eV too low (21%), and its energies to free an H atom 0.48 eV too high (18%). Some of the measured barriers count from H₂ dissolved in the oxide, which could move that first error by 0.1 eV (6%) either way. Those are all in Si, SiGe, SiC or SiO₂, and no other material's, passivant's or step's energy was checked."], "members": [{"member": "0%: a vacancy of O, with Si", "HSE06": -1.77, "HISS": -2.0, "r²SCAN": -1.72, "r²SCAN+rVV10": -1.69, "RPBE": -1.38}, {"member": "48%: a vacancy of O, with Si", "note": "In HSE06 the program warned that an end may lie above its minimum, which would make the barrier from it too low.", "HSE06": -1.77, "HISS": -2.0, "r²SCAN": -1.69, "r²SCAN+rVV10": -1.66, "RPBE": -1.36}], "agreement": {"margin": 0.05, "all methods": {"on_each_member's_sign": {"agree": 2, "disagree": 0}, "on_each_pair's_order": {"agree": 0, "disagree": 0, "too_close_to_tell": 1}}, "HISS against HSE06": {"on_each_member's_sign": {"agree": 2, "disagree": 0}, "on_each_pair's_order": {"agree": 0, "disagree": 0, "too_close_to_tell": 1}, "mean_difference": -0.23, "mean_absolute_difference_as_percent_of_the_mean_size": 13.0, "mean_absolute_difference_in_changes_between_members_as_percent_of_their_mean_size": null}, "r²SCAN against HSE06": {"on_each_member's_sign": {"agree": 2, "disagree": 0}, "on_each_pair's_order": {"agree": 0, "disagree": 0, "too_close_to_tell": 1}, "mean_difference": 0.065, "mean_absolute_difference_as_percent_of_the_mean_size": 3.7, "mean_absolute_difference_in_changes_between_members_as_percent_of_their_mean_size": null}, "r²SCAN+rVV10 against HSE06": {"on_each_member's_sign": {"agree": 2, "disagree": 0}, "on_each_pair's_order": {"agree": 0, "disagree": 0, "too_close_to_tell": 1}, "mean_difference": 0.095, "mean_absolute_difference_as_percent_of_the_mean_size": 5.4, "mean_absolute_difference_in_changes_between_members_as_percent_of_their_mean_size": null}, "RPBE against HSE06": {"on_each_member's_sign": {"agree": 2, "disagree": 0}, "on_each_pair's_order": {"agree": 0, "disagree": 0, "too_close_to_tell": 1}, "mean_difference": 0.4, "mean_absolute_difference_as_percent_of_the_mean_size": 22.6, "mean_absolute_difference_in_changes_between_members_as_percent_of_their_mean_size": null}}}]}